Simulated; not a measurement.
{"formula": "TiTa2Nb", "space_group": "F-43m", "property": "magnetocrystalline anisotropy and orbital moments", "method": {"name": "r²SCAN with spin–orbit coupling, by second variation with a local stand-in for r²SCAN's exchange–correlation kernel in the spins' response", "program": "dft", "known_error": "We haven't tested its orbital moments against measurements."}, "notes": ["Orbital moments are means over a site's atoms, within atomic spheres, in second variation, and positive where parallel to the atom's spin.", "The finest k-mesh has 512 points, with 52 empty bands and a smearing of 0.1 eV.", "An element's sites are numbered as they come in the structure.", "The remaining notes are on the crystal's structure and ground state.", "r²SCAN can give a metal moments that are too large, or that the real one lacks, and can choose the wrong order."], "values": {"anisotropy_constant_MJ_per_m3": null, "spin_magnetisation_T": 0.22, "orbital_moments_μB": {"spins along a": {"Ti": -0.065, "Ta1": -0.017, "Ta2": 0.005, "Nb": 0.009}}}, "structure": {"cell": {"a": 6.587}, "sites": [["Ti", "4a", 0, 0, 0], ["Ta", "4b", 0.5, 0.5, 0.5], ["Ta", "4c", 0.25, 0.25, 0.25], ["Nb", "4d", 0.75, 0.75, 0.75]], "relaxed_in": "r²SCAN", "starting_structure": "a calculated one from the Open Quantum Materials Database"}, "ground_state": {"method": "r²SCAN", "program": "dft", "energy_above_hull_meV_per_atom": 59, "magnetic_order": "ferromagnetic"}, "notes_on_the_results": {"notes": ["Spin–orbit coupling is added to the collinear state by second variation. In r²SCAN the spin moments within atomic spheres are Ti 0.76, Ta1 −0.16, Ta2 0.20, Nb 0.18 μB.", "The crystal and its order are cubic, so to second order in the coupling no direction is favoured. The fourth-order constant that is left isn't calculated. In a metal it is usually some hundredths of a MJ/m³, but can be much more where an atom has a large orbital moment."]}, "run_times": {"this_property": ["r²SCAN single point with force-theorem magnetic anisotropy (4 atoms, 8×8×8 k-mesh, spin-polarised): 29 s on 4 vCPUs (AMD EPYC)."]}}